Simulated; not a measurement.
{"material": "amorphous SiO₂/largely crystalline HfO₂ with an oxide layer of 75% Ta and 25% Be", "family": "dipole layers between amorphous silica and largely crystalline hafnia", "design": {"dopant": "Ta", "codopant": "Be", "share": 25}, "added_cations_1e14_per_cm2": {"Be": 1.81, "Ta": 5.44}, "method": "Learned potentials made this structure. NEP89 quenched the two films, and PET-MAD relaxed them, and then, with every mass set to 25 u, melted the middle of the stack at 5000 K, held it at 3200 K for 4.5 ps, cooled it to 1400 K in 9 ps and then to 100 K, and relaxed it. r²SCAN at 500 eV (PAW, Γ point, dipole correction) then relaxed it for up to 12 steps, towards 0.12 eV/Å. Atoms tagged 0 stayed where the potentials put them, and those tagged 2 moved as one body. The undoped stacks' and crystalline oxides' values were calculated beforehand in the DFT code, with the same PAW files. A threshold shift is the vacuum step of a blank, which is the same stack with a layer of HfO₂, less this stack's.", "check_against_measurements": "This method missed its check: for six elements, differences between mean shifts were 0.32 V off, where 0.25 was allowed and predicting no change gives 0.44. That supports a large change's direction, and not its size. The other quantities are unchecked. No measured shift was compared for Be.", "limits": "There is no silicon channel, gate metal or fixed charge, and the layer was put at the interface by hand. The potentials have no explicit long-range electrostatics. PET-MAD's energies favour large dipoles more than r²SCAN's do, so it probably exaggerates differences between layers. The slab's free faces can set its gap. The melt's height is fixed by an assumed volume for each oxide, which the added thickness mostly repeats.", "note": "This is one small glass. Its step scatters from glass to glass by 0.6 to 1.2 V, depending on the layer, so only the mean of many is a prediction. A state's shares are as the DFT code divides it among the atoms, and another division would give other shares.", "zero_of_the_shifts": "The blank only adds HfO₂ to HfO₂, which should shift nothing, yet its vacuum step lies 0.26 ± 0.05 V from that of the stack with no layer, for an unknown cause. So the zero of these shifts is unsure by about that much, and those from the blank were mostly more negative than the measured ones. This layer's mean shift is negative from the blank and positive from the stack with no layer, so the calculation doesn't show which way it moves a threshold.", "threshold_shift_of_all_cells_V": {"mean": -0.051, "standard_error": 0.069, "cells": 128, "mean_from_the_stack_with_no_layer": 0.214}, "r2SCAN": {"vacuum_step_hafnia_less_silica_eV": -2.88, "slab_gap_eV": 2.185, "highest_filled_state_shares": {"Si": 0.04, "O": 0.94, "Hf": 0.0, "Be": 0.02, "Ta": 0.0}, "lowest_empty_state_shares": {"Si": 0.01, "O": 0.33, "Hf": 0.04, "Be": 0.0, "Ta": 0.61}, "threshold_shift_V": 1.085, "largest_force_left_eV_per_angstrom": 0.118, "dopants": {"Be": {"effective_coordination_number": 3.38, "oxygen_bond_angstrom": 1.576, "share_of_its_oxygens_on_Si": 0.43, "share_of_its_oxygens_on_Hf": 0.43}, "Ta": {"effective_coordination_number": 4.92, "oxygen_bond_angstrom": 1.94, "share_of_its_oxygens_on_Si": 0.31, "share_of_its_oxygens_on_Hf": 0.58}}, "Si_O_Si_bridges": 40, "oxygens_on_one_Si": 16, "O_O_bonds": 0}, "structure_from_the_learned_potentials": {"cell_angstrom": [10.5, 10.5, 29.0], "elements": "Si O O Si O O Si O O O O O O O O O O O Si Si O Si O O O O Si Si O O Si O O Si Si O Si O Si Si O O O O Si Si O O O O O O O Si Si O O O Si Si Si O O Si O O O Si O O O Si O O O O Hf O O O O Hf O O O O Hf O O O O O O Hf O Hf O O Hf O O O O Hf Hf Hf Hf Hf O Hf Hf Hf Hf O Hf Hf Hf O Hf O O O O Hf O Hf O O O O O O O O O O Hf O O Hf O Hf O O O O O O O Be O O O Ta Ta O O O Ta O Ta Be Ta Ta O O O O O", "tags": "0010011010001101100100001001101110110010011110000110110111001001011101011112112111121122221212222122122211212111212211221112211122121222112221121111111111111111111111111", "positions_angstrom": [[9.808, 4.388, 6.09], [6.827, 3.411, 7.883], [9.342, 6.77, 12.262], [0.954, 9.727, 6.537], [6.502, 7.398, 5.541], [4.869, 6.948, 9.972], [2.944, 4.437, 9.101], [2.878, 5.903, 8.446], [8.504, 7.398, 9.87], [0.759, 0.532, 5.551], [5.803, 4.938, 6.093], [9.678, 7.114, 7.545], [2.632, 4.364, 10.721], [4.754, 3.191, 12.694], [9.866, 4.404, 7.704], [2.634, 8.106, 9.224], [0.336, 8.922, 10.035], [4.779, 7.23, 7.378], [6.358, 0.833, 6.525], [9.866, 9.976, 10.782], [8.28, 4.0, 5.695], [10.03, 7.358, 5.982], [0.396, 3.266, 5.597], [7.738, 0.859, 7.424], [6.175, 4.109, 10.628], [0.888, 8.255, 5.856], [6.811, 3.658, 6.287], [0.427, 6.508, 12.53], [4.129, 7.506, 14.222], [4.859, 0.7, 7.241], [0.3, 4.632, 8.986], [0.844, 7.115, 14.042], [7.37, 3.725, 13.088], [3.263, 0.778, 7.675], [5.812, 3.257, 9.223], [0.851, 3.188, 16.975], [3.914, 7.117, 8.721], [10.159, 9.804, 7.559], [5.961, 4.168, 12.27], [6.037, 6.415, 6.736], [4.265, 3.652, 8.702], [0.772, 4.924, 12.58], [5.823, 1.705, 9.697], [1.612, 3.846, 8.443], [8.235, 7.725, 11.448], [0.844, 1.93, 6.402], [7.196, 6.24, 7.895], [6.655, 10.052, 5.544], [10.175, 5.834, 5.415], [4.35, 0.599, 11.625], [0.557, 6.193, 9.493], [2.39, 1.992, 6.965], [1.488, 7.3, 11.595], [4.834, 0.435, 10.085], [7.415, 8.677, 5.938], [4.263, 0.652, 17.885], [0.027, 3.803, 10.389], [3.415, 0.762, 9.277], [9.21, 0.554, 8.071], [8.287, 7.394, 8.313], [1.273, 3.823, 11.472], [6.299, 2.237, 5.68], [8.869, 8.301, 5.294], [1.291, 7.607, 9.976], [10.222, 1.77, 7.602], [0.845, 5.724, 17.71], [8.756, 9.24, 11.678], [5.338, 6.39, 14.375], [7.6, 8.695, 7.58], [9.162, 0.429, 9.681], [2.43, 9.941, 7.205], [1.952, 3.315, 15.766], [4.732, 8.354, 18.586], [4.602, 1.006, 14.548], [6.042, 5.716, 20.072], [6.183, 9.102, 23.695], [8.019, 10.24, 19.258], [0.086, 10.282, 15.013], [2.684, 9.105, 23.697], [5.503, 3.164, 18.456], [1.654, 4.879, 15.267], [3.092, 9.447, 18.303], [2.796, 2.589, 19.449], [4.429, 6.7, 21.692], [2.475, 5.436, 20.01], [9.807, 0.115, 20.066], [4.428, 2.702, 23.269], [9.681, 6.664, 23.654], [0.931, 9.424, 21.884], [2.681, 3.85, 23.706], [8.918, 2.258, 16.116], [6.179, 1.409, 23.64], [6.923, 3.809, 15.821], [2.682, 0.039, 22.163], [0.923, 1.454, 21.684], [6.183, 0.04, 22.167], [4.427, 1.449, 21.683], [4.932, 5.388, 15.611], [9.682, 0.044, 22.17], [9.683, 9.107, 23.701], [7.661, 8.207, 18.723], [4.432, 9.422, 21.878], [7.932, 1.453, 21.687], [4.433, 7.956, 23.273], [1.04, 1.244, 19.608], [10.421, 9.32, 16.896], [0.929, 2.702, 23.274], [3.575, 1.673, 12.954], [6.176, 3.85, 23.696], [0.782, 6.825, 19.545], [7.804, 6.278, 19.416], [9.36, 3.214, 17.912], [7.934, 7.956, 23.274], [10.354, 8.253, 18.625], [6.179, 5.29, 22.172], [2.68, 5.291, 22.179], [2.356, 4.158, 18.333], [1.188, 0.049, 17.905], [0.932, 7.958, 23.278], [9.679, 1.411, 23.644], [9.458, 4.987, 15.236], [2.821, 0.147, 20.013], [8.342, 1.577, 18.42], [9.681, 5.294, 22.18], [7.934, 6.702, 21.691], [2.543, 8.617, 14.577], [6.591, 6.382, 17.49], [6.208, 0.301, 19.972], [7.932, 4.176, 21.886], [7.935, 9.425, 21.881], [1.932, 2.156, 14.669], [2.682, 6.663, 23.65], [0.198, 3.012, 19.348], [2.677, 1.408, 23.634], [0.93, 4.177, 21.892], [6.184, 6.66, 23.644], [4.234, 6.723, 19.547], [9.723, 2.346, 13.741], [4.427, 4.173, 21.881], [7.929, 2.704, 23.273], [9.679, 3.853, 23.706], [4.678, 1.717, 19.528], [2.472, 7.924, 19.488], [0.927, 6.705, 21.696], [8.474, 9.972, 17.122], [3.3, 3.371, 16.657], [0.109, 0.327, 11.957], [6.098, 9.185, 16.121], [9.64, 5.71, 20.049], [8.05, 1.122, 16.854], [6.57, 1.228, 16.49], [6.771, 7.041, 14.964], [5.594, 5.585, 13.0], [0.421, 6.202, 15.813], [7.364, 7.894, 16.568], [5.495, 9.504, 9.954], [9.257, 7.526, 16.215], [4.076, 5.355, 18.082], [8.455, 3.5, 14.631], [2.293, 10.314, 13.531], [5.073, 0.275, 16.138], [5.661, 8.09, 10.608], [5.812, 4.582, 17.131], [0.575, 0.975, 13.636], [3.362, 9.509, 16.185], [7.961, 4.574, 18.24], [1.698, 2.422, 12.208], [1.368, 7.925, 16.253], [6.693, 7.672, 11.723]]}, "structure_after_r2SCAN": {"cell_angstrom": [10.5, 10.5, 29.0], "elements": "Si O O Si O O Si O O O O O O O O O O O Si Si O Si O O O O Si Si O O Si O O Si Si O Si O Si Si O O O O Si Si O O O O O O O Si Si O O O Si Si Si O O Si O O O Si O O O Si O O O O Hf O O O O Hf O O O O Hf O O O O O O Hf O Hf O O Hf O O O O Hf Hf Hf Hf Hf O Hf Hf Hf Hf O Hf Hf Hf O Hf O O O O Hf O Hf O O O O O O O O O O Hf O O Hf O Hf O O O O O O O Be O O O Ta Ta O O O Ta O Ta Be Ta Ta O O O O O", "tags": "0010011010001101100100001001101110110010011110000110110111001001011101011112112111121122221212222122122211212111212211221112211122121222112221121111111111111111111111111", "positions_angstrom": [[9.808, 4.388, 6.09], [6.827, 3.411, 7.883], [9.293, 6.728, 12.223], [0.954, 9.727, 6.537], [6.502, 7.398, 5.541], [4.867, 6.97, 9.978], [2.944, 4.44, 9.088], [2.878, 5.903, 8.446], [8.49, 7.431, 9.87], [0.759, 0.532, 5.551], [5.803, 4.938, 6.093], [9.678, 7.114, 7.545], [2.623, 4.41, 10.706], [4.686, 3.27, 12.533], [9.866, 4.404, 7.704], [2.644, 8.12, 9.204], [0.341, 8.966, 9.996], [4.779, 7.23, 7.378], [6.358, 0.833, 6.525], [9.847, 9.985, 10.75], [8.28, 4.0, 5.695], [10.03, 7.358, 5.982], [0.396, 3.266, 5.597], [7.738, 0.859, 7.424], [6.165, 4.196, 10.532], [0.888, 8.255, 5.856], [6.811, 3.658, 6.287], [0.388, 6.55, 12.464], [3.994, 7.653, 14.037], [4.859, 0.7, 7.241], [0.299, 4.663, 8.967], [0.745, 7.237, 13.952], [7.275, 3.883, 12.962], [3.263, 0.778, 7.675], [5.81, 3.27, 9.192], [0.724, 3.324, 16.823], [3.914, 7.117, 8.721], [10.159, 9.804, 7.559], [5.868, 4.284, 12.14], [6.037, 6.415, 6.736], [4.265, 3.652, 8.702], [0.782, 4.984, 12.557], [5.82, 1.734, 9.711], [1.606, 3.847, 8.453], [8.216, 7.738, 11.441], [0.844, 1.93, 6.402], [7.196, 6.24, 7.895], [6.655, 10.052, 5.544], [10.175, 5.834, 5.415], [4.364, 0.594, 11.621], [0.556, 6.225, 9.471], [2.39, 1.992, 6.965], [1.456, 7.357, 11.56], [4.842, 0.455, 10.072], [7.415, 8.677, 5.938], [4.05, 0.814, 17.741], [-0.01, 3.867, 10.377], [3.415, 0.778, 9.279], [9.21, 0.554, 8.071], [8.287, 7.394, 8.313], [1.247, 3.894, 11.426], [6.299, 2.237, 5.68], [8.869, 8.301, 5.294], [1.287, 7.642, 9.934], [10.222, 1.77, 7.602], [0.665, 5.869, 17.597], [8.825, 9.213, 11.719], [5.185, 6.526, 14.192], [7.6, 8.695, 7.58], [9.089, 0.406, 9.67], [2.43, 9.941, 7.205], [1.851, 3.469, 15.642], [4.544, 8.537, 18.402], [4.528, 1.225, 14.474], [5.863, 5.925, 19.905], [5.989, 9.306, 23.526], [7.846, 10.422, 19.074], [-0.026, 10.427, 14.872], [2.491, 9.309, 23.527], [5.317, 3.358, 18.321], [1.56, 5.046, 15.188], [2.884, 9.61, 18.133], [2.613, 2.755, 19.298], [4.236, 6.903, 21.523], [2.307, 5.614, 19.858], [9.621, 0.279, 19.91], [4.234, 2.905, 23.099], [9.488, 6.867, 23.484], [0.738, 9.628, 21.714], [2.488, 4.054, 23.537], [8.746, 2.394, 15.95], [5.985, 1.612, 23.47], [6.795, 3.989, 15.678], [2.488, 0.243, 21.994], [0.73, 1.657, 21.514], [5.99, 0.244, 21.997], [4.234, 1.653, 21.514], [4.735, 5.543, 15.431], [9.489, 0.247, 22.0], [9.489, 9.311, 23.532], [7.457, 8.386, 18.526], [4.239, 9.626, 21.708], [7.738, 1.656, 21.518], [4.24, 8.159, 23.104], [0.851, 1.416, 19.432], [10.253, 9.474, 16.719], [0.735, 2.905, 23.104], [3.527, 1.756, 12.831], [5.983, 4.054, 23.527], [0.592, 7.004, 19.391], [7.619, 6.462, 19.234], [9.209, 3.4, 17.736], [7.741, 8.159, 23.105], [10.152, 8.41, 18.472], [5.986, 5.494, 22.003], [2.486, 5.495, 22.01], [2.204, 4.333, 18.194], [0.996, 0.206, 17.743], [0.738, 8.161, 23.109], [9.486, 1.615, 23.475], [9.355, 5.119, 15.134], [2.611, 0.312, 19.853], [8.236, 1.758, 18.275], [9.488, 5.497, 22.01], [7.741, 6.905, 21.522], [2.415, 8.744, 14.436], [6.424, 6.525, 17.3], [6.035, 0.493, 19.8], [7.739, 4.379, 21.717], [7.742, 9.628, 21.712], [1.844, 2.306, 14.558], [2.488, 6.866, 23.48], [0.03, 3.197, 19.18], [2.484, 1.612, 23.465], [0.737, 4.381, 21.722], [5.991, 6.864, 23.475], [4.055, 6.911, 19.368], [9.662, 2.518, 13.616], [4.233, 4.376, 21.712], [7.736, 2.908, 23.104], [9.485, 4.056, 23.536], [4.502, 1.894, 19.352], [2.288, 8.091, 19.318], [0.734, 6.908, 21.526], [8.34, 10.154, 16.962], [3.193, 3.523, 16.544], [0.056, 0.436, 11.861], [5.971, 9.337, 15.912], [9.448, 5.909, 19.904], [7.908, 1.289, 16.731], [6.4, 1.353, 16.504], [6.616, 7.165, 14.784], [5.428, 5.688, 12.842], [0.3, 6.354, 15.706], [7.212, 8.03, 16.37], [5.508, 9.528, 9.921], [9.114, 7.677, 16.043], [3.891, 5.56, 17.914], [8.358, 3.645, 14.481], [2.221, 10.453, 13.431], [4.928, 0.412, 16.032], [5.655, 8.128, 10.585], [5.619, 4.738, 16.934], [0.501, 1.129, 13.515], [3.238, 9.644, 16.032], [7.818, 4.751, 18.107], [1.643, 2.47, 12.118], [1.244, 8.083, 16.148], [6.676, 7.753, 11.725]]}, "run_times": ["melt and quench of 2 cells with the learned potential PET-MAD, 64 runs (169 atoms): 2,091 to 5,476 s each on 4 vCPUs (AMD EPYC, Intel Xeon).", "r²SCAN relaxation, 128 runs (169 atoms): 141 to 1,250 s each on 16 vCPUs (AMD EPYC, Intel Xeon).", "HSE06 single point, 4 runs (169 atoms): 439 to 1,078 s each on 16 vCPUs (AMD EPYC, Intel Xeon)."]}